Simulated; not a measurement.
{"formula": "Zn2SnSe4", "space_group": "I-4", "property": "point defect", "of": {"defect": "interstitial H"}, "method": {"name": "r²SCAN+rVV10 supercell at one k-point, searched from several starting structures in PBEsol, corrected for its size, and set against HSE06's band edges", "program": "VASP 6.6.1, with our DFT code for the band edges and the permittivity, and pydefect 0.10.1 for the correction"}, "notes": ["Charges from +1 to −1 were calculated, in a supercell of 56 atoms whose images lie 11.2 Å apart. There, at one mean-value k-point, away from Γ, VASP relaxed ten defect structures with PBEsol, and then, with r²SCAN+rVV10, the best at each charge that the defect held. A relaxation stops, often at its first step in the second functional, once it is predicted to gain under 4 meV more in the first or 8 meV in the second, and that gain is counted. One that runs out of steps may have up to 50 meV left. The size correction (after Kumagai and Oba) uses a static permittivity of 10.3 to 10.5 by axis.", "H₂ is taken as no richer than at 1000 K and 1 bar, and all else is at 0 K.", "Only its likeliest places were calculated, so a lower one may have been missed. Only the nearest neighbours are listed, so longer bonds may be left out.", "The remaining notes are on the crystal's structure and ground state.", "The gap in r²SCAN+rVV10 is typically 20 to 30% too narrow, by our tests.", "With spin–orbit coupling a gap in r²SCAN+rVV10 is usually too narrow, so it needn't be nearer the real one than the gap without."], "caution": "Some of these results are doubtful; see the notes after them.", "structure": {"cell": {"a": 5.586, "c": 11.244}, "sites": [["Zn", "2a", 0, 0, 0], ["Zn", "2c", 0, 0.5, 0.25], ["Sn", "2b", 0, 0, 0.5], ["Se", "8g", 0.2277, 0.2586, 0.8634]], "relaxed_in": "r²SCAN+rVV10", "starting_structure": "a calculated one from the Alexandria database"}, "values": {"host_band_gap_eV": 1.77, "stable_charges": null, "transition_levels": [{"charges": "+1/0", "above_valence_band_eV": null, "below_conduction_band_eV": null}, {"charges": "0/-1", "above_valence_band_eV": null, "below_conduction_band_eV": null}], "formation_energy_with_fermi_level_at_valence_band_top_eV": {"+1": 0.35, "0": null, "-1": 3.42}, "formation_energy_with_fermi_level_in_mid_gap_eV": null, "growth_for_these_energies": {"favours_the_defect": "most", "chemical_potentials_from_elements_at_0_K_eV": {"H": -0.71}, "in_equilibrium_with": ["H₂ gas at 1000 K and 1 bar"]}, "unpaired_electrons": {"+1": 0, "0": 1, "-1": 0}}, "ground_state": {"method": "r²SCAN+rVV10", "program": "our DFT code", "energy_above_hull_meV_per_atom": 27, "magnetic_order": "none"}, "notes_on_the_results": {"notes": ["Aligned by the mean electrostatic potential, HSE06's valence-band top lies 0.29 eV below r²SCAN+rVV10's, and its conduction-band bottom 0.23 eV above r²SCAN+rVV10's, whose gap is 1.25 eV with the supercell's settings. These values leave out spin–orbit coupling, which narrows the ground state's gap by 0.11 eV. Unless it is said below, a deep level stays put while those edges move, so its depth changes by that edge's shift.", "At a charge of +1, it has 1 Se at 1.51 Å. At a charge of −1, it has 1 Sn at 1.78 Å. At a charge of 0 the defect has the localised electron. 28% of its orbital is on one Sn, with 52% in all on four Se nearby. The Sn's 4 bonds to Se, of 2.52 to 2.67 Å, lengthen by between 0.09 and 0.14 Å.", "The following capture's numbers are only for information, and aren't settled, since the energy of one of its two charges isn't. At a charge of 0 the defect can capture a hole from the valence-band top, which frees 1.51 eV. The atoms then move, by 4.3 amu^½ Å in mass-weighted distance, and give 0.49 eV to phonons, so the emission peaks at 1.02 eV. Of that relaxation, 0.07 eV is the correction for the cell's size, mostly for the ions' polarisation beyond it. The motion and its forces are only those within the cell. By the forces that set off that motion, the phonons' mean energy is 25 meV, and so the Huang–Rhys factor is 19. That makes the band 0.26 eV wide at half its height in the cold, and 0.39 eV at 300 K. The two states' parabolas cross 0.53 eV up, which is the classical barrier to capture without light. Any error in HSE06's gap passes into these energies.", "At a charge of 0 the electron is loosely trapped. In our tests such ones came out up to 1.1 eV deeper than in HSE06, so that charge's energy and levels aren't settled. That charge may be the lowest in mid-gap, so the energy there isn't settled.", "These numbers aren't settled, and are only for information. The charges that came out stable are +1, 0 and −1. With the Fermi level at the valence-band top, the formation energy came out at 1.86 eV at a charge of 0. A localised carrier's energy is from an orbital of the distorted cell without it, and moves with its band edge from r²SCAN to HSE06. Counted from the valence-band top, the runs put the level (+1/0) at 1.51 eV and the level (0/−1) at 1.56 eV. In mid-gap the formation energy came out at 1.23 eV.", "Another form of this crystal is 2 meV per atom lower, so this one may be unstable to a distortion that this supercell can't hold."], "on_the_method": {"known_error": "This sort of defect wasn't checked systematically, but donors' levels deeper than 0.1 eV were 0.4 eV from measured ones on average, and anion vacancies' 0.6 eV; formation energies were 0.5 eV off for Schottky and Frenkel pairs, nearly all in halides, and a like calculation of neutral oxygen vacancies was 0.8 eV off."}}, "run_times": {"this_property": ["Our DFT code, r²SCAN single point, 2 runs (7 atoms): 6 s (4×4×4 k-mesh) and 11 s (245 k-points) on 4 vCPUs (AMD EPYC).", "Our DFT code, r²SCAN single point with band energies, 3 runs (7 atoms): from 7 s (4×4×4 k-mesh, bands at 3 k-points) to 11 s (4×4×4 k-mesh, bands at 49 k-points) on 4 vCPUs (AMD EPYC), summing to 26 s.", "Our DFT code, HSE06 single point with band energies (7 atoms, 5×5×5 k-mesh, bands at 2 k-points): 86 s on 16 vCPUs (AMD EPYC).", "Our DFT code, r²SCAN DFPT Γ-point phonons, permittivity and Born charges with their ground state (7 atoms, 128 k-points, further k-points of its own for the field's response): 49 s on 16 vCPUs (AMD EPYC).", "pydefect, finite-size charge corrections, 13 runs: 2 to 3 s each on 4 vCPUs (AMD EPYC), summing to 30 s.", "Its runs, timed or not, include those on the perfect crystal, and any on an element, but not those behind its hull of competing phases."]}}